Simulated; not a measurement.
{"formula": "CaAgZnF6", "space_group": "P4_2nm", "property": "electric field gradients and quadrupole couplings", "method": {"name": "r²SCAN", "program": "dft", "known_error": "In our tests on 74 crystals, none a known magnet or with a U, 83 quadrupole couplings lay typically 10% from the measured ones, but small ones can be far off, and in four salts with nearly degenerate d orbitals Fe's Mössbauer splittings were mostly 1.6 to 3 times too large."}, "notes": ["The gradients are for atoms at rest. Vzz is the tensor's principal value of largest size. A coupling is the size of eQVzz/h, for the isotope's tabulated quadrupole moment Q (Stone, IAEA, INDC(NDS)-0833, 2021). A site's number counts its element's sites in the structure's order.", "The gradients are those of the magnetic state, whose order, uneven filling of the orbitals or slight distortion can give a site a gradient or an asymmetry that the structure's symmetry forbids. Where it makes a site's atoms differ, the largest is given. An NQR line leaves out the hyperfine field of that order, which would split it.", "The remaining notes are on the crystal's structure and ground state.", "r²SCAN can choose the wrong magnetic order, or give one to a crystal that really has none."], "caution": "Some of these results are doubtful; see the notes after them.", "values": {"sites": {"Ag": {"Vzz_1e21_V_per_m2": 25.3, "asymmetry": 0.21}, "Ca": {"Vzz_1e21_V_per_m2": 2.91, "asymmetry": 0.99, "isotope": "43Ca", "quadrupole_coupling_size_MHz": 2.87, "highest_NQR_line_MHz": 0.55}, "Zn": {"Vzz_1e21_V_per_m2": -3.7, "asymmetry": 0.73, "Vzz_axis": "at right angles to c (towards a neighbouring F)", "isotope": "67Zn", "quadrupole_coupling_size_MHz": 10.9, "highest_NQR_line_MHz": 3.02}, "F1": {"Vzz_1e21_V_per_m2": 5.37, "asymmetry": 0.96}, "F2": {"Vzz_1e21_V_per_m2": 12.1, "asymmetry": 0.45}, "F3": {"Vzz_1e21_V_per_m2": 7.98, "asymmetry": 0.73}}}, "structure": {"cell": {"a": 4.909, "c": 10.37}, "sites": [["Ag", "2a", 0, 0, 0], ["Ca", "2a", 0, 0, 0.3291], ["Zn", "2a", 0, 0, 0.6667], ["F", "4c", 0.1862, 0.1862, 0.8161], ["F", "4c", 0.1974, 0.1974, 0.5089], ["F", "4c", 0.2163, 0.2163, 0.166]], "relaxed_in": "r²SCAN", "starting_structure": "a calculated one from the Alexandria database"}, "ground_state": {"method": "r²SCAN", "program": "dft", "energy_above_hull_meV_per_atom": 75, "magnetic_order": "antiferromagnetic"}, "notes_on_the_results": {"notes": ["Where the asymmetry is near 1, Vzz's sign and axis say little.", "The remaining notes are on the crystal's structure and ground state.", "Without a U, the gap in r²SCAN of a compound with moments on an open d shell can be several times too narrow."]}, "run_times": {"this_property": ["r²SCAN single point with electric field gradients (36 atoms, 72 k-points, spin-polarised): 41 s on 16 vCPUs (AMD EPYC)."]}}